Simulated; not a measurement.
{"formula": "Er2Au", "space_group": "Pnma", "property": "Mössbauer parameters", "of": {"nucleus": "197Au"}, "method": {"name": "r²SCAN", "program": "our DFT code", "known_error": "Those of linear gold(I) were 11 to 38% too small, and those of square-planar gold(III) up to 1.9 mm/s off, most of all where the measured one is near zero."}, "notes": ["Spin–orbit coupling is left out, which can move the gradients at and beside Au. In our tests it moved some heavy elements' by next to nothing, and Bi's in Bi₂Se₃ by over half.", "Where the asymmetry is near 1, the signs and Vzz's axis say little.", "The line was fitted to shifts from −1.47 to +2.45 mm/s, so one outside that range may be further off.", "The remaining notes are on the crystal's structure and ground state.", "Er is calculated as trivalent, with its 4f electrons held in the core, so their moment and levels are left out. Its PAW file is pslibrary's, regenerated with an added f projector that was set by agreement with VASP.", "The ground state's values with spin–orbit coupling are our DFT code's without it, plus the changes that VASP finds in r²SCAN, since our DFT code can't add it with our PAW files that hold 4f electrons in the core."], "values": {"sites": {"Au": {"isomer_shift_mm_per_s": null, "quadrupole_splitting_mm_per_s": -2.16, "Vzz_1e21_V_per_m2": -18.0, "asymmetry": 0.91, "Vzz_axis": "along b"}}}, "structure": {"cell": {"a": 7.007, "b": 4.893, "c": 8.777}, "sites": [["Er", "4c", 0.012, 0.25, 0.1752], ["Er", "4c", 0.1478, 0.25, 0.582], ["Au", "4c", 0.2429, 0.25, 0.9031]], "relaxed_in": "r²SCAN", "starting_structure": "a calculated one from the Materials Project"}, "ground_state": {"method": "r²SCAN", "program": "our DFT code", "energy_above_hull_meV_per_atom": null, "magnetic_order_without_4f_moments": "none"}, "notes_on_the_results": {"notes": ["The parameters are for atoms at rest. Velocities are for the γ ray of 77.3 keV. The splitting has the sign of eQVzz, for the ground level's tabulated quadrupole moment Q of +547 mb (Stone, IAEA, INDC(NDS)-0833, 2021).", "At Au the isomer shift comes out as +6.56 mm/s.", "By Löwdin's projections in our DFT code, Au's d orbitals hold 9.47 electrons, and dxy + dx²−y² − (dxz + dyz)/2 − dz² is +0.01, with z along the axis of Vzz. These counts move charge from anions to cations, so they compare only between sites with like neighbours, and to about 0.03 electron. A positive imbalance makes Vzz more positive, but uneven p orbitals, which aren't counted, often outweigh it.", "The isomer shift is against a source in Pt, from the density at the nucleus by a straight line that is fitted to the measured shifts of 12 sites. It misses those by nearly a fifth of their range, so the shift isn't given as a value. Any hyperfine field from the 4f moments of Er is left out.", "The remaining notes are on the crystal's structure and ground state.", "We don't give the energy above the hull, which is in doubt."]}, "run_times": {"this_property": ["Our DFT code, r²SCAN single point with electric field gradients (12 atoms, 630 k-points): 1.8 min on 4 vCPUs (Intel Xeon).", "Our DFT code, r²SCAN single point with electric field gradients on a coarser k-mesh as a check (12 atoms, 280 k-points): 48 s on 4 vCPUs (Intel Xeon).", "Our DFT code, r²SCAN single point (12 atoms, 280 k-points): 51 s on 4 vCPUs (AMD EPYC).", "Together these used 14 vCPU-minutes."]}}